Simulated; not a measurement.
{"formula": "TiFeCoGa", "space_group": "F-43m", "property": "infrared spectrum", "method": {"name": "r²SCAN, from the harmonic vibrations at Γ and the Born charges", "program": "dft", "known_error": "In our tests of r²SCAN on 200 measured infrared and Raman lines of 41 crystals, half of the frequencies were within 1.6% and nine in ten within 7%, soft ones worst, but no intensity was compared with a measurement."}, "notes": ["By symmetry, the optical modes are 3T2, seen in both Raman and infrared spectra.", "The lines are at their harmonic, transverse frequencies. Stability away from Γ wasn't calculated. Intensities are areas, averaged over directions and for a mole of the formula as it's written. A relative one has the largest as 100. Only the main shares of the kinetic energy are given.", "The remaining notes are on the crystal's structure and ground state.", "r²SCAN puts the magnetic metals Cr, Fe and Co too low in energy beside many of their compounds, so one that has been made can seem unstable, most of all where that element is among its competing phases.", "In an intermetallic compound, boride, carbide or silicide of a transition metal, the gap in r²SCAN can be too wide as well as too narrow."], "caution": "Some of these results are doubtful; see the notes after them.", "values": {"infrared_active_lines": 3, "strongest_line_cm-1": null}, "structure": {"cell": {"a": 5.758}, "sites": [["Ti", "4a", 0, 0, 0], ["Fe", "4c", 0.25, 0.25, 0.25], ["Co", "4d", 0.75, 0.75, 0.75], ["Ga", "4b", 0.5, 0.5, 0.5]], "relaxed_in": "r²SCAN", "starting_structure": "a calculated one from the Materials Project"}, "ground_state": {"method": "r²SCAN", "program": "dft", "energy_above_hull_meV_per_atom": 43, "magnetic_order": "none"}, "notes_on_the_results": {"notes": ["In r²SCAN the gap is only 0.09 eV, under our limit of 0.1 eV, below which the response to a field may not be converged. So the spectrum's numbers are only as calculated, and none but the number of lines counts as a value.", "The Born charges, as means over directions and each element's atoms, are 5.59 for Ti, −4.16 for Fe, −4.31 for Co and 2.87 for Ga. A flat surface's strongest phonon polariton, at which the permittivity is −1, lies at 329 cm⁻¹.", "The highest longitudinal wave lies at 329 cm⁻¹."]}, "run_times": {"this_property": ["r²SCAN DFPT Γ-point phonons, permittivity and Born charges with their ground state (4 atoms, 9×9×9 k-mesh, 31×31×31 k-mesh for the density and further k-points of its own for the field's response): 1.7 min on 4 vCPUs (Intel Xeon)."]}}